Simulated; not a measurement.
{"formula": "Sc2Rh12Si7", "space_group": "P-3", "property": "Bader charges", "method": {"name": "r²SCAN, with Bader's analysis of the density", "program": "our DFT code", "known_error": "In our tests on over 100 crystals, our DFT code's and VASP's mean charges of an element differed by 0.01 e in the median, and by about 0.3 e at most, in perchlorates, where our DFT code's match a calculation with all the electrons."}, "notes": ["Sites are numbered by element in the order of the structure's list, and are given only where an element's atoms differ by 0.05 e or more.", "A Bader charge is not an oxidation state: in a salt it's usually smaller, and in an alloy it also counts how the atoms share the space.", "Our own script averages the atoms' charges, and gives any maximum of the density on a bond between two like atoms of a non-metal or metalloid to those atoms.", "Electrons between the atoms, as in an electride, count as an atom's unless the density has a maximum there."], "values": {"mean_charges_e": {"Sc": 1.71, "Rh": -0.8, "Si": 0.88}, "charges_of_unlike_sites_e": {"Rh1": -0.92, "Rh2": -0.67, "Si1": 1.01, "Si2": 0.86}, "mean_basin_volumes_Å3": {"Sc": 11.2, "Rh": 17.2, "Si": 10.4}}, "structure": {"cell": {"a": 9.608, "c": 3.776}, "sites": [["Sc", "2d", "1/3", "2/3", 0.2495], ["Rh", "6g", 0.0655, 0.4455, 0.7485], ["Rh", "6g", 0.1193, 0.2635, 0.2446], ["Si", "1a", 0, 0, 0], ["Si", "6g", 0.1137, 0.7092, 0.7488]], "relaxed_in": "r²SCAN", "starting_structure": "a calculated one from the Alexandria database"}, "ground_state": {"method": "r²SCAN", "program": "our DFT code", "energy_above_hull_meV_per_atom": 10, "magnetic_order": "none"}, "run_times": {"this_property": ["Our DFT code, r²SCAN single point with Bader charges (21 atoms, 325 k-points): 34 s on 16 vCPUs (AMD EPYC)."]}}